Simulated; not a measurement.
{"formula": "YCrO4F", "space_group": "C2/m", "property": "large polarons", "method": {"name": "r²SCAN, by Fröhlich's model and Feynman's solution of it, from the band masses, the Born charges and the vibrations at Γ", "program": "dft", "known_error": "In our tests on six simple semiconductors and halides, the electrons' coupling lay within 20% of the value that follows from measurements in five (listed by Devreese, arXiv:cond-mat/0004497) and was half of it in CuCl (whose measured phonon we took from memory), and holes, edges of d or f bands and compounds of Pb, Bi or Po weren't tested."}, "notes": ["Masses are in electron masses, at the polar phonons' energy from each band edge, and α is the Fröhlich coupling. The model leaves out short-range forces, which can trap a carrier whatever its α.", "Here k is in the reciprocal vectors of the cell that is given.", "The remaining notes are on the crystal's structure and ground state.", "In a chromate or an alkali metal's vanadate, the gap in r²SCAN can be too wide, as four were by 15 to 23% in our tests."], "caution": "Some of these results are doubtful; see the notes after them.", "structure": {"cell": {"a": 9.204, "b": 7.156, "c": 6.625, "beta": 106.63}, "sites": [["Y", "4i", 0.2046, 0, 0.1053], ["Cr", "4i", 0.3499, 0, 0.7225], ["O", "4i", 0.2594, 0, 0.476], ["O", "4i", 0.4697, 0, 0.2462], ["O", "8j", 0.1983, 0.3185, 0.153], ["F", "4i", 0.0143, 0, 0.8197]], "relaxed_in": "r²SCAN", "starting_structure": "a calculated one from the Alexandria database"}, "values": {"electron_frohlich_coupling": 4.41, "electron_polaron_binding_meV": 262, "electron_polaron_mass_m_e": 6.5, "hole_frohlich_coupling": 8.81, "hole_polaron_binding_meV": null, "hole_polaron_mass_m_e": null, "mean_longitudinal_polar_phonon_meV": 56}, "ground_state": {"method": "r²SCAN", "program": "dft", "energy_above_hull_meV_per_atom": 4, "magnetic_order": "none"}, "notes_on_the_results": {"notes": ["ε∞ is 3.29 and ε₀ is 8.40, and 1/ε∞ − 1/ε₀, as a mean over directions, is 0.184. The longitudinal polar modes that screen most lie between 27 and 130 meV. One mean stands for them only roughly.", "Electrons, at the zone-boundary point k = (0, 0, 0.5): the conductivity mass is 2.1, and α uses ⟨√m⟩² = 2.1. Summed over the polar modes, α is 4.41, and with a mean phonon of 56 meV the length √(ħ/2mω) is 5.7 Å. The polaron is bound by 262 meV, and its mass is 6.5. So heavy a carrier, with so short a length, may really be a small polaron, which this model doesn't describe.", "Holes, at Γ: the conductivity mass is 6.1, and α uses ⟨√m⟩² = 8.5. Summed over the polar modes, α is 8.81, and with a mean phonon of 56 meV the length √(ħ/2mω) is 2.8 Å. The polaron is bound by 622 meV, and its mass is 1700. With the band's anisotropy, the coupling is taken to add to the polaron's mass as α = 11.96 would in a round band. By direction and band, the masses run from about 3.0 to 46 or more, so one mass stands for them only roughly. The polaron's binding and mass count as no value, since so strongly coupled a carrier may well trap itself and hop, which a large polaron's model doesn't describe."]}, "run_times": {"this_property": ["r²SCAN DFPT Γ-point phonons, permittivity and Born charges with their ground state (14 atoms, 75 k-points, further k-points of its own for the field's response): 5 s on one H100 GPU.", "r²SCAN single point with band energies, 2 runs (14 atoms, 48 k-points, bands at 105 k-points): 10 to 11 s each on 16 vCPUs (AMD EPYC).", "Together these used 5.6 vCPU-minutes and 5 s of an H100."]}}